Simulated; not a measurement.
{"formula": "U2Co3Si5", "space_group": "Ibam", "property": "orbital make-up of the electronic states", "method": {"name": "r²SCAN, with Löwdin's projections of the states", "program": "our DFT code", "known_error": "In our tests on 61 crystals, our DFT code and VASP agreed within 0.05 eV on a centre and 1 point on a share nine times in ten, but another choice of orbitals often changes a share by 10 to 60% of itself, and typically moves a centre by 0.1 eV, or by 0.3 for an early metal's d and 0.7 for a metal's p."}, "notes": ["Our DFT code projects the states on free atoms' orbitals, made orthogonal by Löwdin's method, and our own script averages over energy, so counts and shares are approximate.", "A shell's centre is the mean energy of the middle 80% of its filled states, over all its element's atoms, and its marks are the means around their 10% and 90% points. Its count includes its share of the bonds, so a formally empty shell has one too.", "Energies are from the Fermi level, and states are counted down to −12 eV, or −17 for U 6d and Si 3p. A shell may have gaps between its marks, so its centre is a mean and needn't be a level. Weight in a distant band can pull a mark far out, and the centre too.", "In reality the 5f states of U are much changed by spin–orbit coupling and by correlation, which are left out, so their figures are only a rough guide.", "Densities of states are of both spins, and are converged to about 5%, except beside narrow peaks and in dips. Those at the Fermi level are averaged over about 0.1 eV, so beside a steep edge they take in its tail.", "The rest of the states lies in shells that aren't named, such as most elements' outer s, or in no orbital, as between the atoms. Most metals' empty p shells aren't projected on, so their neighbours' counts and shares take in part of that weight.", "The d shell of U is wide enough to take in part of the neighbours' states, so its weight in the filled states and at the Fermi level can be too high.", "The remaining notes are on the crystal's structure and ground state.", "A partly filled 5f shell has several states in r²SCAN, and a calculation can end in one that is up to 0.1 eV per atom above the lowest, with another gap and another ranking of the magnetic orders. In our tests, r²SCAN's volumes for metals with moments on uranium ran from 4% too small to 7% too large.", "DFT can miss strong correlation in the 5f bands of uranium, so the real states at the Fermi level may be quite different.", "r²SCAN can give a metal moments that are too large, or that the real one lacks, and can choose the wrong order."], "caution": "The crystal's structure or ground state is in some doubt; see the notes after the results.", "structure": {"cell": {"a": 9.6, "b": 10.904, "c": 5.648}, "sites": [["U", "8j", 0.2377, 0.369, 0], ["Co", "4a", 0, 0, 0.25], ["Co", "8j", 0.1202, 0.6366, 0], ["Si", "4b", 0.5, 0, 0.25], ["Si", "8g", 0, 0.2381, 0.25], ["Si", "8j", 0.1476, 0.105, 0]], "relaxed_in": "r²SCAN", "starting_structure": "a calculated one from the Materials Project"}, "values": {"filled_shells": {"U 6d": {"electrons_per_atom": 3.1, "centre_eV": -3.59, "lower_mark_eV": -8.8, "upper_mark_eV": -0.9}, "U 5f": {"electrons_per_atom": 2.9, "centre_eV": -0.86, "lower_mark_eV": -2.9, "upper_mark_eV": -0.2}, "Co 3d": {"electrons_per_atom": 8.0, "centre_eV": -2.12, "lower_mark_eV": -4.0, "upper_mark_eV": -0.9}, "Si 3p": {"electrons_per_atom": 2.7, "centre_eV": -3.93, "lower_mark_eV": -8.1, "upper_mark_eV": -1.2}}, "states_at_the_fermi_level_per_eV_per_atom": 0.36, "mean_states_per_eV_per_atom_in_ranges_from_the_fermi_level": {"−1.5 to 0 eV": 0.97, "−0.3 to 0 eV": 0.59, "0 to 0.3 eV": 0.61, "0 to 1.5 eV": 1.06}, "shares_at_the_fermi_level_percent": {"U 5f": 52, "Co 3d": 24, "Si 3p": 11, "U 6d": 8, "the rest": 5}, "states_at_the_fermi_level_per_eV_per_atom_of_its_element": {"U 6d": 0.14, "U 5f": 0.93, "Co 3d": 0.28, "Si 3p": 0.082}}, "ground_state": {"method": "r²SCAN", "program": "our DFT code", "energy_above_hull_meV_per_atom": 0, "magnetic_order": "antiferromagnetic"}, "notes_on_the_results": {"notes": ["Within 1.5 eV of the Fermi level the density of states, per eV and atom and averaged over about 0.1 eV, is highest (2.45) at the upper end of that range. Within 1.5 eV of the Fermi level it is lowest (0.36) at the Fermi level.", "The remaining notes are on the crystal's structure and ground state.", "The ground state's moments on uranium are the spins alone, without the orbital moments that spin–orbit coupling brings. The real moments on uranium, and their order, may be quite different, and in many such metals they vanish."]}, "run_times": {"this_property": ["Our DFT code, r²SCAN single point with density of states (40 atoms, 112 k-points, 504-point k-mesh for the density of states, spin-polarised): 20 min on 16 vCPUs (AMD EPYC)."]}}